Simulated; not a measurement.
{"formula": "Pt2ZnAl", "space_group": "I4/mmm", "property": "relaxed structure and formation energy", "method": {"name": "r²SCAN", "program": "our DFT code", "known_error": "On alloys and other crystals with few anions or none in our tests, it missed measured formation enthalpies by 0.05 eV per atom and volumes by 1.5% on average. Its competing phases and elements may have used any of our builds. Put on one zero, their energies agreed within 0.13 meV per atom in nine of ten, but about one magnetic run in fifty ended in another state."}, "notes": ["A learned potential took the relaxation's first steps, and DFT finished it. No distortion of lower symmetry was looked for, except any that an order of spins or orbitals brings, so the crystal may be unstable against one.", "The values with spin–orbit coupling rest on a further run, with no atom moved. All the others leave it out. In our tests on six compounds, our DFT code and VASP differed by 0.01 eV per atom on average in the coupling's effect on the formation energy.", "The hull is built from a list of measured and predicted phases of these elements, in the same method. Most of those were relaxed by a learned potential and then loosely by DFT, which in a few left the potential's cell as it was.", "In our tests the cohesive energies of 22 transition metals missed by 0.4 eV per atom on average, and a compound carries its elements' errors in proportion.", "The states at the Fermi level are averaged over about 0.1 eV.", "The formation energy is relative to fcc Pt, hcp Zn and fcc Al."], "values": {"formation_energy_eV_per_atom": -0.85, "energy_above_hull_meV_per_atom": 27, "cohesive_energy_eV_per_atom": 4.96, "band_gap_eV": 0.0, "states_at_fermi_level_per_eV_per_atom": 0.2, "unenhanced_sommerfeld_coefficient_mJ_per_K2_per_mol_of_atoms": 0.48, "density_g_per_cm3": 14.11, "volume_Å3_per_atom": 14.2, "magnetic_order": "none", "formation_energy_with_spin_orbit_eV_per_atom": -0.819, "band_gap_with_spin_orbit_eV": 0.0, "states_at_fermi_level_with_spin_orbit_per_eV_per_atom": 0.21, "dimensions_of_bonding": 3, "is_polar": false, "nearest_neighbours_Å": {"Pt–Al": 2.67, "Pt–Zn": 2.67}, "neighbours": {"Pt": "4 Zn at 2.67 Å, 4 Al at 2.67 Å and 4 Pt at 2.83 Å [cuboctahedron]", "Zn": "8 Pt at 2.67 Å and 4 Al at 2.83 Å [cuboctahedron]", "Al": "8 Pt at 2.67 Å and 4 Zn at 2.83 Å [cuboctahedron]"}, "lowest_mixture_of_other_formulas": [{"formula": "Pt6Zn5Al", "space_group": "Immm", "share_of_atoms": 0.6, "formation_energy_eV_per_atom": -0.721, "structure_is_from": "Alexandria"}, {"formula": "PtAl", "space_group": "P2_13", "share_of_atoms": 0.4, "formation_energy_eV_per_atom": -1.11, "structure_is_from": "the Materials Project"}], "energy_above_that_mixture_meV_per_atom": 27}, "structure": {"cell": {"a": 4.006, "c": 7.079}, "sites": [["Pt", "4d", 0, 0.5, 0.25], ["Zn", "2a", 0, 0, 0], ["Al", "2b", 0, 0, 0.5]], "relaxed_in": "r²SCAN", "before_relaxation": {"source": "a calculated one from the Alexandria database", "space_group": "I4/mmm", "cell": {"a": 4.058, "c": 7.083}, "sites": [["Pt", "4d", 0, 0.5, 0.25], ["Zn", "2a", 0, 0, 0], ["Al", "2b", 0, 0, 0.5]]}}, "notes_on_the_results": {"notes": ["Another structure of this formula, one from Alexandria in space group P4/mmm, lies 11 meV per atom below the crystal. That structure has a formation energy of −0.860 eV per atom and 14.3 Å³ per atom, and is listed with 4 atoms in its primitive cell. On its own mesh of k-points, that structure's gap is zero in r²SCAN.", "No lower state came from starting with parallel spins."]}, "run_times": {"relaxation_and_ground_state": ["The learned potential PET-MAD, first guess at the structure, which DFT may not use (4 atoms): 10 s on 4 vCPUs (AMD EPYC).", "Our DFT code, r²SCAN single point, 4 runs (4 atoms): from 4 s (600 k-points, light settings) to 6 s (600 k-points, spin-polarised, light settings) on 4 vCPUs (AMD EPYC), summing to 19 s.", "Our DFT code, r²SCAN relaxation (4 atoms, 9×9×9 k-mesh, 6 steps): 9 s on 4 vCPUs (AMD EPYC).", "Our DFT code, r²SCAN relaxation (4 atoms, 3,888 k-points, 5 steps): 10 s on 16 vCPUs (AMD EPYC).", "Our DFT code, r²SCAN single point with band energies (4 atoms, 800 k-points, bands at 301 k-points): 8 s on 4 vCPUs (AMD EPYC).", "Our DFT code, r²SCAN single point with density of states (4 atoms, 14×14×14 k-mesh): 11 s on 4 vCPUs (AMD EPYC).", "Our DFT code, r²SCAN+SOC single point with density of states (4 atoms, 14×14×14 k-mesh): 16 s on 16 vCPUs (Intel Xeon).", "Together these used 11 vCPU-minutes."]}}